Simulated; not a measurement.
{"formula": "CaGa2As2", "space_group": "R-3m", "property": "point defect", "of": {"defect": "interstitial H"}, "method": {"name": "r²SCAN supercell at one k-point, searched from several starting structures in PBEsol, corrected for its size, and set against HSE06's band edges", "program": "VASP 6.6.1, with our DFT code for the band edges and the permittivity, and pydefect 0.10.1 for the correction", "known_error": "Hydrogen's levels were 0.07 eV from measured ones on average in eight semiconductors; formation energies were 0.5 eV off for Schottky and Frenkel pairs, nearly all in halides, and a like calculation of neutral oxygen vacancies was 0.8 eV off."}, "notes": ["H₂ is taken as no richer than at 1000 K and 1 bar, and all else is at 0 K."], "caution": "Some of these results are doubtful; see the notes after them.", "values": {"host_band_gap_eV": 0.4, "stable_charges": [0, -1], "transition_levels": [{"charges": "0/-1", "above_valence_band_eV": 0.01, "below_conduction_band_eV": 0.39, "kind": "shallow acceptor"}], "formation_energy_with_fermi_level_at_valence_band_top_eV": {"+1": 2.18, "0": 1.49, "-1": 1.5}, "formation_energy_with_fermi_level_in_mid_gap_eV": 1.3, "growth_for_these_energies": {"favours_the_defect": "most", "chemical_potentials_from_elements_at_0_K_eV": {"H": -0.71}, "in_equilibrium_with": ["H₂ gas at 1000 K and 1 bar"]}}, "structure": {"cell": {"a": 3.987, "c": 24.966}, "sites": [["Ca", "3a", 0, 0, 0], ["Ga", "6c", 0, 0, 0.4513], ["As", "6c", 0, 0, 0.2564]], "relaxed_in": "r²SCAN", "starting_structure": "a calculated one from the Materials Project"}, "ground_state": {"method": "r²SCAN", "program": "our DFT code", "energy_above_hull_meV_per_atom": 0, "magnetic_order": "none"}, "notes_on_the_results": {"notes": ["Charges from +1 to −1 were calculated, in a supercell of 50 atoms whose images lie 10.3 Å apart. There, at one mean-value k-point, away from Γ, VASP relaxed twelve defect structures with PBEsol, and then, with r²SCAN, the best at each charge that the defect held. A relaxation stops, often at its first step in the second functional, once it is predicted to gain under 4 meV more in the first or 8 meV in the second, and that gain is counted. One that runs out of steps may have up to 50 meV left. The size correction (after Kumagai and Oba) uses a static permittivity of 16.5 to 19.5 by axis, from our DFT code's perturbation theory with r²SCAN. That functional gives this crystal a direct gap of only 0.23 eV, so the permittivity is a rough one, from a coarse k-mesh that avoids the points of high symmetry.", "Aligned by the mean electrostatic potential, HSE06's valence-band top lies 0.09 eV below r²SCAN's, and its conduction-band bottom 0.14 eV above r²SCAN's, whose gap is 0.17 eV with the supercell's settings. Unless it is said below, a deep level stays put while those edges move, so its depth changes by that edge's shift.", "The level (0/−1) is shallow: no deeper state of its hole was found by a search that began in PBEsol, and a hydrogen-like model with a calculated band mass of 0.13 free-electron masses binds it by under 0.01 eV. No positive state was found to be stable in the gap (though the crossing (+1/−1) lies only 0.34 eV inside the valence band).", "At a charge of −1, it has 3 Ca at 2.16 Å and 1 Ga at 2.33 Å.", "At a charge of +1 it or the atoms near it can rearrange, but the best such structure that was found misses being stable by 0.69 eV where it comes nearest: it has 1 As at 1.61 Å.", "Only its likeliest places were calculated, so a lower one may have been missed. With so narrow a gap in r²SCAN the bands are far from parabolic, so the band mass is rough, and so is a shallow level's depth. Only the nearest neighbours are listed, so longer bonds may be left out.", "Another form of this crystal is 2 meV per atom lower, so this one may be unstable to a distortion that this supercell can't hold.", "The remaining notes are on the crystal's structure and ground state.", "In r²SCAN, a gap as narrow as this crystal's is often half the real one, or less."]}, "run_times": {"this_property": ["Our DFT code, r²SCAN single point (5 atoms, 100 k-points): 5 s on 4 vCPUs (Intel Xeon 6975P-C).", "Our DFT code, HSE06 single point with band energies, 2 runs (5 atoms, 196 k-points, bands at 3 k-points): 32 to 47 s each on 16 vCPUs (AMD EPYC).", "Our DFT code, r²SCAN single point with band energies (5 atoms, 200 k-points, bands at 4 k-points): 8 s on 4 vCPUs (AMD EPYC 9R45).", "Our DFT code, r²SCAN DFPT permittivity and Born charges with their ground state (5 atoms, 100 k-points): 3.2 min on 4 vCPUs (Intel Xeon 6975P-C).", "Our DFT code, r²SCAN DFPT Γ-point phonons with their ground state (5 atoms, 100 k-points): 12 min on 4 vCPUs (AMD EPYC 7R32).", "pydefect, finite-size charge corrections, 12 runs: 2 to 3 s each on 4 vCPUs, summing to 26 s.", "Its runs, timed or not, include those on the perfect crystal, and any on an element, but not those behind its hull of competing phases."]}}